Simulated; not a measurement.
{"formula": "Pt3Sb", "space_group": "I4/mmm", "property": "surface energy and work function", "of": {"face": "(0 0 1)", "terminations": ["half a plane of Sb, with Pt at 0.39 Å beneath it as cut", "half a plane of Sb, with 2 Pt at 1.97 Å beneath it as cut"]}, "method": {"name": "r²SCAN on a slab", "program": "dft", "known_error": "In our r²SCAN tests, work functions were 0.2 eV too low on average and up to 0.7 (37 faces of 16 crystals), and five elements' mean surface energies within 21% of measurement; compounds' are untested."}, "notes": ["The surface stress is rough: in our test on one face of a metal, it went from 0.8 to 1.9 N/m with the mesh and the thickness.", "The cut leaves half of one plane on each side, and a face that ends in a whole plane can have very different values.", "The cut breaks 38.4 Pt–Sb (2.79 to 3.06 Å) and 25.6 Pt–Pt (3.07 Å) bonds per nm², for the two new faces together.", "The slab's two sides differ, so its energy and stress are their means, and any pair of numbers is in the order of the terminations.", "The slab is bare and stoichiometric. A learned potential (PET-OMat) chose its cut and starting positions, from which r²SCAN relaxed it, with its middle held. A reconstruction may have been missed, and no other thickness was tried.", "The values leave out spin–orbit coupling."], "caution": "Some of these results are doubtful; see the notes after them.", "values": {"mean_surface_energy_J_per_m2": 1.08, "work_function_eV": [4.71, 4.86], "mean_tensile_surface_stress_averaged_over_directions_N_per_m": 1.6, "outer_atoms_move_out_from_slab_middle_A": [{"Sb": -0.28}, {"Sb": -0.38}]}, "structure": {"cell": {"a": 3.951, "c": 17.229}, "sites": [["Pt", "4c", 0, 0.5, 0], ["Pt", "4d", 0, 0.5, 0.25], ["Pt", "4e", 0, 0, 0.1135], ["Sb", "4e", 0, 0, 0.3641]], "relaxed_in": "r²SCAN", "starting_structure": "a calculated one from the Materials Project", "slab": {"atoms": 32, "thickness_A": 17.2, "surface_cell": {"a": 5.59, "b": 5.59, "gamma": 90.0}}}, "ground_state": {"method": "r²SCAN", "program": "dft", "energy_above_hull_meV_per_atom": 79, "magnetic_order": "none"}, "notes_on_the_results": {"notes": ["Relaxed in a learned potential, the crystal itself gains a little by distorting, which may have lowered this surface energy by up to 0.07 J/m².", "The remaining notes are on the crystal's structure and ground state.", "Spin–orbit coupling takes the ground state's density of states at the Fermi level from 0.13 to 0.18 per eV per atom."]}, "run_times": {"this_property": ["The learned potential PET-OMat, first guess at the structure, which DFT may not use (8 atoms): 9 s on 4 vCPUs (Intel Xeon).", "The learned potential PET-OMat, screening and relaxations of candidate slabs, 4 runs (at most 112 atoms): from 38 s (1 face) to 6.0 min (14 faces) on 16 vCPUs, summing to 9.7 min.", "r²SCAN relaxation in a fixed cell, 4 runs (cell with vacuum): from 40 s (32 atoms, 49 k-points, 4 steps) to 2.9 min (48 atoms, 20 k-points, 8 steps) on 16 vCPUs (AMD EPYC), summing to 6.5 min.", "r²SCAN single point, 5 runs: from 47 s (32 atoms, 100 k-points, cell with vacuum) to 2.9 min (48 atoms, 42 k-points, cell with vacuum) on 16 vCPUs, summing to 7.3 min.", "r²SCAN single point (8 atoms, 1,428 k-points): 1.9 min on 4 vCPUs (AMD EPYC).", "r²SCAN single point (8 atoms, 1,500 k-points): 1.8 min on 4 vCPUs (AMD EPYC).", "r²SCAN single point, 2 runs: 33 s (16 atoms, 800 k-points) and 52 s (32 atoms, 60 k-points, cell with vacuum) on 16 vCPUs (AMD EPYC).", "r²SCAN relaxation in a fixed cell (32 atoms, 28 k-points, cell with vacuum, 7 steps): 61 s on 16 vCPUs (AMD EPYC).", "Together these used 7.2 vCPU-hours.", "These runs were for 5 cuts of its faces together."]}}